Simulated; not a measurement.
{"formula": "Ga3AlP4", "space_group": "P-43m", "property": "second-order optical susceptibility", "method": {"name": "r²SCAN perturbation theory to third order, for the electrons at low frequency with the ions held", "program": "The DFT code, with our own scripts for the figures over directions", "known_error": "In our tests on 17 crystals with gaps over 1.5 eV in r²SCAN, a main entry was typically 15% from the one measured with infrared light and at worst 3 times it, in NaNO₂, and small entries were far rougher."}, "notes": ["The response has local fields but no excitons, and keeps r²SCAN's own gap, which is about 1.9 eV on its k-mesh, though a mesh can miss the band edges.", "d is half of χ⁽²⁾, in Voigt's notation with x, y and z along a, b and c. Symmetry, and Kleinman's at low frequency, gives the entries that aren't listed, and all change sign in the inverted crystal.", "A powder's d is Kurtz and Perry's root mean square over orientations, which ignores phase matching. The largest d is a size, without its sign.", "A direction in square brackets is a lattice vector's.", "The remaining notes are on the crystal's structure and ground state.", "The gap in r²SCAN is typically 20 to 30% too narrow, by our tests."], "values": {"powder_d_pm_per_V": 29.3, "largest_d_with_pump_and_harmonic_polarised_alike_pm_per_V": 40.1, "light_polarised_for_that_d": "along [111]", "d_pm_per_V": {"d14": 34.7}, "refractive_index": 2.973, "miller_ratio_pm_per_V": 0.061}, "structure": {"cell": {"a": 5.46}, "sites": [["Ga", "3c", 0, 0.5, 0.5], ["Al", "1a", 0, 0, 0], ["P", "4e", 0.25, 0.25, 0.25]], "relaxed_in": "r²SCAN", "starting_structure": "an ordered model of a disordered alloy, made by putting other elements into a structure from the Materials Project or the Crystallography Open Database and relaxing it with the learned potential PET-OMat"}, "ground_state": {"method": "r²SCAN", "program": "dft", "energy_above_hull_meV_per_atom": 3, "magnetic_order": "none"}, "notes_on_the_results": {"notes": ["Miller's ratio is the powder's d over the cube of the mean linear susceptibility. The run bounds its own numerical error at 0.14 pm/V in an entry of d."]}, "run_times": {"this_property": ["r²SCAN DFPT Raman tensors and χ⁽²⁾ with their ground state (8 atoms, 5×5×5 k-mesh, 6×6×6 k-mesh for the density and further k-points of its own for the field's response): 37 s on 16 vCPUs (AMD EPYC)."]}}